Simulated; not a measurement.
{"formula": "KYCuBr6", "space_group": "C2", "property": "electric field gradients and quadrupole couplings", "method": {"name": "r²SCAN+U+rVV10 (U = 3 eV on Cu)", "program": "dft", "known_error": "In our tests on 74 crystals, none a known magnet or with a U, 83 quadrupole couplings lay typically 10% from the measured ones, but small ones can be far off, and in four salts with nearly degenerate d orbitals Fe's Mössbauer splittings were mostly 1.6 to 3 times too large."}, "notes": ["The gradients are for atoms at rest. Vzz is the tensor's principal value of largest size. A coupling is the size of eQVzz/h, for the isotope's tabulated quadrupole moment Q (Stone, IAEA, INDC(NDS)-0833, 2021). A site's number counts its element's sites in the structure's order.", "The gradients are those of the magnetic state, whose order, uneven filling of the orbitals or slight distortion can give a site a gradient or an asymmetry that the structure's symmetry forbids. Where it makes a site's atoms differ, the largest is given. An NQR line leaves out the hyperfine field of that order, which would split it.", "The remaining notes are on the crystal's structure and ground state.", "In our tests on five chlorides and bromides, the gap in r²SCAN with a U was up to 1.5 eV too narrow.", "r²SCAN+U+rVV10 can choose the wrong magnetic order, or give one to a crystal that really has none."], "caution": "Some of these results are doubtful; see the notes after them.", "structure": {"cell": {"a": 7.332, "b": 11.415, "c": 7.026, "beta": 95.85}, "sites": [["K", "2a", 0, 0, 0], ["Y", "2b", 0, 0.6611, 0.5], ["Cu", "2b", 0, 0.3122, 0.5], ["Br", "4c", 0.1215, 0.464, 0.7242], ["Br", "4c", 0.1779, 0.1626, 0.69], ["Br", "4c", 0.1928, 0.7975, 0.7643]], "relaxed_in": "r²SCAN+U+rVV10 (U = 3 eV on Cu)", "starting_structure": "a calculated one from the Alexandria database"}, "values": {"sites": {"K": {"Vzz_1e21_V_per_m2": -0.55, "asymmetry": 0.29, "isotope": "39K", "quadrupole_coupling_size_MHz": 0.8, "highest_NQR_line_MHz": 0.406}, "Y": {"Vzz_1e21_V_per_m2": -4.18, "asymmetry": 0.61}, "Cu": {"Vzz_1e21_V_per_m2": -12.6, "asymmetry": 0.01, "Vzz_axis": "at 84° to its shortest bond (to Br)", "isotope": "63Cu", "quadrupole_coupling_size_MHz": 67.0, "highest_NQR_line_MHz": 33.5}, "Br1": {"Vzz_1e21_V_per_m2": 23.3, "asymmetry": 0.53, "isotope": "79Br", "quadrupole_coupling_size_MHz": 174, "highest_NQR_line_MHz": 91.0}, "Br2": {"Vzz_1e21_V_per_m2": 23.0, "asymmetry": 0.9, "isotope": "79Br", "quadrupole_coupling_size_MHz": 172, "highest_NQR_line_MHz": 96.9}, "Br3": {"Vzz_1e21_V_per_m2": 4.94, "asymmetry": 0.7, "isotope": "79Br", "quadrupole_coupling_size_MHz": 36.9, "highest_NQR_line_MHz": 19.9}}}, "ground_state": {"method": "r²SCAN+U+rVV10", "program": "dft", "energy_above_hull_meV_per_atom": 56, "magnetic_order": "antiferromagnetic"}, "notes_on_the_results": {"notes": ["By Löwdin's projections, Cu's d orbitals hold 9.51 electrons, and dxy + dx²−y² − (dxz + dyz)/2 − dz² is −0.46, with z along the axis of Vzz. These counts move charge from anions to cations, so they compare only between sites with like neighbours, and to about 0.03 electron. A positive imbalance makes Vzz more positive, but uneven p orbitals, which aren't counted, often outweigh it.", "Where the asymmetry is near 1, Vzz's sign and axis say little.", "The remaining notes are on the crystal's structure and ground state.", "The electrons with a U may settle in several states, and this is the lowest that a search found in this cell."]}, "run_times": {"this_property": ["r²SCAN+U+rVV10 single point with electric field gradients (18 atoms, 64 k-points, spin-polarised): 87 s on 16 vCPUs (Intel Xeon).", "r²SCAN+U+rVV10 single point (18 atoms, 64 k-points, spin-polarised): 91 s on 16 vCPUs (Intel Xeon).", "Together these used 47 vCPU-minutes."]}}